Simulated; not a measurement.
{"formula": "Y6ZnTe5", "space_group": "C2/m", "property": "band gap", "method": {"name": "HSE06, without phonons or spin–orbit coupling, but for the values that name the coupling", "program": "dft", "known_error": "In our tests HSE06 closed several narrow gaps, of up to 0.3 eV, and an optical one of 0.75 eV. A zero can also be false where the real crystal has a lower symmetry."}, "notes": ["The calculation keeps the crystal's symmetry, so it could miss a gap that needs orbitals or charges to order, or atoms to pair."], "structure": {"cell": {"a": 7.503, "b": 12.961, "c": 7.482, "beta": 109.44}, "sites": [["Y", "4i", 0.2263, 0, 0.7609], ["Y", "8j", 0.2302, 0.1539, 0.2313], ["Zn", "2a", 0, 0, 0], ["Te", "2d", 0, 0.5, 0.5], ["Te", "4g", 0, 0.3356, 0], ["Te", "4h", 0, 0.1769, 0.5]], "relaxed_in": "r²SCAN+rVV10", "starting_structure": "a calculated one from the Alexandria database"}, "values": {"band_gap_eV": 0.0, "band_gap_with_spin_orbit_eV": 0.0}, "ground_state": {"method": "r²SCAN+rVV10", "program": "dft", "energy_above_hull_meV_per_atom": 0, "band_gap_eV": 0.0, "band_gap_with_spin_orbit_eV": 0.0, "magnetic_order": "none"}, "notes_on_the_results": {"notes": ["When HSE06 is made self-consistent with spin–orbit coupling, there is still no gap."]}, "run_times": {"this_property": ["HSE06 single point with band energies (12 atoms, 60 k-points, bands at 8 k-points): 30 s on 32 vCPUs (AMD EPYC).", "r²SCAN+SOC single point with band energies (12 atoms, 100 k-points, with a search for the band edges over many further k-points): 28 s on 16 vCPUs (AMD EPYC).", "HSE06+SOC single point with band energies (12 atoms, 60 k-points, bands at 3 k-points): 7.7 min on 16 vCPUs (AMD EPYC).", "r²SCAN single point (12 atoms, 3×3×3 k-mesh): 9 s on 4 vCPUs (AMD EPYC).", "r²SCAN single point (12 atoms, 288 k-points): 15 s on 16 vCPUs (AMD EPYC).", "r²SCAN single point with band energies (12 atoms, 135 k-points, bands at 211 k-points): 22 s on 16 vCPUs (AMD EPYC).", "Together these used 2.6 vCPU-hours."]}}